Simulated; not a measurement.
{"formula": "C22H12F8N6NiO2", "space_group": "P-1", "property": "effective masses", "method": {"name": "r²SCAN+rVV10 without spin–orbit coupling or phonons, as the bare bands' conductivity masses, averaged over each edge's carriers at 300 K", "program": "The DFT code and BoltzTraP2 26.3.1"}, "notes": ["A carrier's mass is the harmonic mean over directions.", "The distance to the next band is the least at one k-point, among the states within 0.1 eV of the edge.", "Values are capped at 50 mₑ. A heavier mass is only rough, and the interpolation's noise can make it far too light.", "Coordinates of k are in the reciprocal axes of the conventional cell."], "caution": "Some of these results are doubtful; see the notes after them.", "values": {"electron_mass_mₑ": 12, "electron_masses_by_direction_mₑ": {"at 14° from [1−10]": 5.6, "at 16° from [110]": 24, "at 13° from the normal to the ab plane": 41}, "electron_density_of_states_mass_mₑ": 12, "effective_density_of_conduction_states_at_300_K_per_cm3": 9.9e+20, "conduction_bottom_at": "zone-boundary point k = (0, 0.5, −0.5)", "distance_to_the_next_conduction_band_eV": 0.07, "hole_mass_mₑ": 9.5, "hole_masses_by_direction_mₑ": {"along a": 3.2, "at 11° from [111]": "over 50", "at 22° from [01−1]": "over 50"}, "hole_density_of_states_mass_mₑ": 9.9, "effective_density_of_valence_states_at_300_K_per_cm3": 7.8e+20, "valence_top_at": "zone-boundary point k = (0.5, −0.5, 0)", "distance_to_the_next_valence_band_eV": 0.08}, "structure": {"cell": {"a": 5.52, "b": 8.794, "c": 11.018, "alpha": 101.29, "beta": 103.35, "gamma": 101.65}, "sites": [["Ni", "1a", 0, 0, 0], ["C", "2i", 0.0085, 0.9641, 0.2552], ["C", "2i", 0.0882, 0.8793, 0.3571], ["C", "2i", 0.1428, 0.2485, 0.6399], ["C", "2i", 0.2331, 0.8651, 0.8055], ["C", "2i", 0.2634, 0.4341, 0.2064], ["C", "2i", 0.3464, 0.3829, 0.099], ["C", "2i", 0.3459, 0.3867, 0.3186], ["C", "2i", 0.3663, 0.7871, 0.9864], ["C", "2i", 0.3974, 0.7581, 0.7784], ["C", "2i", 0.4846, 0.7116, 0.6728], ["C", "2i", 0.4824, 0.7111, 0.8908], ["O", "2i", 0.4034, 0.7707, 0.0963], ["N", "2i", 0.0719, 0.9339, 0.1488], ["N", "2i", 0.1362, 0.9324, 0.7176], ["N", "2i", 0.2129, 0.8785, 0.9294], ["H", "2i", 0.0815, 0.3099, 0.5662], ["H", "2i", 0.1653, 0.967, 0.4508], ["H", "2i", 0.1896, 0.8575, 0.1484], ["H", "2i", 0.2405, 0.8242, 0.3382], ["H", "2i", 0.2251, 0.3358, 0.7333], ["H", "2i", 0.2936, 0.1939, 0.6178], ["F", "2i", 0.0951, 0.5227, 0.2011], ["F", "2i", 0.2489, 0.4207, 0.9906], ["F", "2i", 0.2532, 0.4327, 0.4168], ["F", "2i", 0.4223, 0.7588, 0.5651]], "relaxed_in": "r²SCAN+rVV10", "starting_structure": "a measured one from the Crystallography Open Database"}, "ground_state": {"method": "r²SCAN+rVV10", "program": "dft", "energy_above_hull_meV_per_atom": 315, "magnetic_order": "none"}, "notes_on_the_results": {"notes": ["The conduction band comes within 0.02 eV of its bottom at the zone-boundary point k = (0.5, 0, −0.5) too.", "The valence band comes within 0.02 eV of its top at the zone-boundary point k = (0.5, 0, −0.5) too.", "Holes, whose edge lies at the zone-boundary point k = (0.5, −0.5, 0): 3.21 mₑ along a, 450 at 11° from [111] and 1100 at 22° from [01−1], with a harmonic mean of 9.55. Their band comes within 0.02 eV of that edge at the zone-boundary point k = (0.5, 0, −0.5), where the gap counts as direct. Their density-of-states mass, with all bands and valleys, is 9.89 mₑ. At the edge's own wavevector, the next band lies 0.17 eV lower. Among the states within 0.1 eV of the edge, that vertical distance falls to about 0.08 eV.", "The gap of these bands, 1.61 eV, is well under HSE06's with spin–orbit coupling, 2.85, so their edges may be other states than the real ones, or have other shapes.", "The remaining notes are on the crystal's structure and ground state.", "Its volume ends 5% smaller than in the measured structure from which it began. The calculation leaves out thermal and zero-point expansion.", "In our tests on crystals of molecules, so narrow a gap in r²SCAN+rVV10 was typically 40 to 50% narrower than HSE06's."], "on_the_method": {"known_error": "We have no test on crystals of molecules or on bands as narrow as its electrons' and holes', whose masses depend strongly on the functional, and whose real carriers often hop as small polarons."}}, "run_times": {"this_property": ["r²SCAN+rVV10 single point with band energies, 5 runs (51 atoms, 24 k-points): from 11 s (bands at 1 k-point) to 92 s (bands at 320 k-points) on 16 vCPUs (Intel Xeon), summing to 4.4 min.", "BoltzTraP2, band interpolation and Boltzmann transport (51 atoms, 4 bands, 316 irreducible k-points): 2 s on 4 vCPUs (AMD EPYC).", "Together these used 71 vCPU-minutes."]}}